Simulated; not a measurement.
{"formula": "Cs3TeO4Cl", "space_group": "P-43m", "property": "relaxed structure and formation energy", "method": {"name": "r²SCAN+rVV10", "program": "dft"}, "notes": ["A learned potential took the relaxation's first steps, and DFT finished it. No distortion of lower symmetry was looked for, except any that an order of spins or orbitals brings, so the crystal may be unstable against one.", "The values with spin–orbit coupling rest on a further run, with no atom moved. All the others leave it out.", "The hull is built from a list of measured and predicted phases of these elements, in the same method. Most of those were relaxed by a learned potential and then loosely by DFT, which in a few left the potential's cell as it was.", "The formation energy is relative to bcc Cs, trigonal Te, Cl₂ molecules and O₂ molecules.", "Our list of phases has no other structure of this formula, so none was compared.", "The gap in r²SCAN+rVV10 is typically 20 to 30% too narrow, by our tests."], "structure": {"cell": {"a": 6.419}, "sites": [["Cs", "3c", 0, 0.5, 0.5], ["Te", "1a", 0, 0, 0], ["Cl", "1b", 0.5, 0.5, 0.5], ["O", "4e", 0.1647, 0.1647, 0.1647]], "relaxed_in": "r²SCAN+rVV10", "before_relaxation": {"source": "a calculated one, made by putting other elements into a structure from the Materials Project or the Crystallography Open Database and relaxing it with the learned potential PET-OMat", "space_group": "P-43m", "cell": {"a": 6.583}, "sites": [["Cs", "3c", 0, 0.5, 0.5], ["Te", "1a", 0, 0, 0], ["Cl", "1b", 0.5, 0.5, 0.5], ["O", "4e", 0.163, 0.163, 0.163]]}}, "values": {"formation_energy_eV_per_atom": -1.673, "energy_above_hull_meV_per_atom": 78, "cohesive_energy_eV_per_atom": 3.62, "band_gap_eV": 3.7, "gap_is_direct": true, "least_direct_gap_eV": 3.7, "density_g_per_cm3": 3.93, "volume_Å3_per_atom": 29.39, "magnetic_order": "none", "formation_energy_with_spin_orbit_eV_per_atom": -1.667, "band_gap_with_spin_orbit_eV": 3.69, "least_direct_gap_with_spin_orbit_eV": 3.69, "dimensions_of_bonding": 3, "is_polar": false, "nearest_neighbours_Å": {"Te–O": 1.83, "Cs–Cl": 3.21}, "neighbours": {"Cs": "2 Cl at 3.21 Å and 4 O at 3.22 Å", "Te": "4 O at 1.83 Å [TeO₄ tetrahedron]", "Cl": "6 Cs at 3.21 Å", "O": "1 Te at 1.83 Å and 3 Cs at 3.22 Å"}, "lowest_mixture_of_other_formulas": [{"formula": "Cs2TeO4", "space_group": "Pnma", "share_of_atoms": 0.778, "formation_energy_eV_per_atom": -1.583, "structure_is_from": "the Materials Project"}, {"formula": "CsCl", "space_group": "Pm-3m", "share_of_atoms": 0.222, "formation_energy_eV_per_atom": -2.341, "structure_is_from": "the Materials Project"}], "energy_above_that_mixture_meV_per_atom": 78}, "notes_on_the_results": {"notes": ["No moments survive from a start with parallel spins.", "The band gap is direct, at Γ."], "on_the_method": {"known_error": "On compounds with a large volume per atom in our tests, it missed measured formation enthalpies by 0.06 eV per atom and volumes by 1.7% on average. Its competing phases and elements may have used any of our builds. Put on one zero, their energies agreed within 0.13 meV per atom in nine of ten, but about one magnetic run in fifty ended in another state."}}, "run_times": {"relaxation_and_ground_state": ["The learned potential PET-MAD, first guess at the structure, which DFT may not use (9 atoms): 10 s on 4 vCPUs (AMD EPYC).", "r²SCAN+rVV10 single point, 3 runs (9 atoms): from 10 s (3×3×3 k-mesh) to 14 s (32 k-points, spin-polarised) on 4 vCPUs (Intel Xeon), summing to 37 s.", "r²SCAN+rVV10 relaxation (9 atoms, 32 k-points, 4 steps): 17 s on 4 vCPUs (Intel Xeon).", "r²SCAN+rVV10 single point with band energies, 2 runs (9 atoms, 32 k-points): 8 s (bands at 2 k-points) and 16 s (bands at 19 k-points) on 4 vCPUs (Intel Xeon).", "r²SCAN+rVV10+SOC single point with band energies (9 atoms, 3×3×3 k-mesh, bands at 8 k-points): 11 s on 16 vCPUs (Intel Xeon).", "Together these used 8.8 vCPU-minutes."]}}